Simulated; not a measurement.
{"subject": "a clean grain boundary", "material": "Os (hcp)", "boundary": "(11-26)[1-100] symmetric tilt boundary", "method": "Plane-wave PAW DFT in our DFT code, at 0 K, without vibrations or spin–orbit coupling. The cell is a periodic bicrystal of 80 atoms, with two equivalent boundaries about 13 Å apart. r²SCAN relaxed its atoms (to 0.01 eV/Å, from a shaken start in place of the program's test for saddles) and its third vector, with the other two held at r²SCAN's bulk lattice. The boundary's energy is the bicrystal's excess over the perfect crystal, on the same k-points in the plane. The work of separation is the energy to part one boundary into two faces in the same repeat, so it has no plastic work and no larger reconstruction. The faces are as the cut leaves them, and may keep part of the boundary. r²SCAN relaxed the faces on a coarser mesh, and their energy is on the bicrystal's. The values in PBEsol and RPBE are single points on r²SCAN's structures, scaled evenly to each method's own bulk volume. The bicrystal's mesh has 80 k-points, a Gaussian smearing of 0.15 eV is extrapolated to none, and the smooth cutoff's middle is 540 eV in r²SCAN, 450 eV in PBEsol and 450 eV in RPBE. The search for lower electronic states was on for these energies.", "search": "Potentials only proposed the structures. 1,065 trials, many with annealing, varied the grains' slide and the boundary's number of atoms, in repeats of up to 2 coincidence cells. Most ran on the learned potential NEP89, and the learned potential PET-MAD ranked the best. The first two searches, which were independent, ended on the same energy. r²SCAN relaxed 3 candidates, and this is the lowest that ended soundly, or the simplest within 0.003 J/m² plus 0.7% of it. The cut is the weakest that the potential found among 62 flat and wavy ones.", "lab_check": "This sort missed its lab check, of clean boundaries in metals. The median of three of our higher-energy boundaries stood for a polycrystal. The energies were measured hot, and ours are at 0 K. Works of separation are unchecked.", "our_tests": "These are of samples from all our crystals. Of 62 boundaries searched again, about three times as long and from other seeds, 4 fell by 3 to 5% in energy and no other by over 1%. In 30, grains 1.7 times as thick changed the energy by 1.3% on average (at most 6.5%), and the excess volume by 0.03 Å (10% of its mean). Relaxing 13 again, with no symmetry and the program's own tolerances and test for saddles, left 12 within 0.5%, while one grain of the other transformed. On six, VASP's r²SCAN was within 3% of our DFT code's in the work of separation, and in the energy within 4%, or 0.003 J/m² for a twin of 0.02.", "geometry": {"relation": "The upper grain is the lower one turned by 180° about the boundary's normal.", "disorientation_deg": 56, "lower_grain's_directions": {"x": "[1-100]", "y": "[11-2-1]"}, "r²SCAN_lattice_constants_A": [2.738, 2.738, 4.318], "in_series": ["symmetric tilt about [1-100], at 56° (the tilt angle, which is 0° on (0001))"]}, "boundary_energy_J_m2": {"r²SCAN": 2.413, "PBEsol": 2.503, "RPBE": 2.203}, "work_of_separation_J_m2": {"r²SCAN": 5.64, "PBEsol": 5.98, "RPBE": 4.83}, "agreement": "The methods agree on the sign of the boundary's energy, and span 12% of r²SCAN's value. The methods agree on the sign of the work of separation, and span 20% of r²SCAN's value.", "r²SCAN_plain_faces": {"about": "r²SCAN relaxed the perfect crystal's slab, 14 Å thick or more and in its smallest repeat, at the flat cut on this plane that the potential found weakest. Where the grains' planes differ, it's the mean of their two slabs. The work to those faces is the work of that cleaving less the boundary's energy.", "work_of_cleaving_the_perfect_crystal_J_m2": 8.07, "work_of_separation_to_those_faces_J_m2": 5.66}, "r²SCAN_form": {"about": "A bond joins atoms within 3.28 Å. An atom is disturbed if its nearest shells, of twelve or more atoms, lie, as a root mean square, over a tenth of the shortest bond from their places in either grain. A hole's radius is the distance from its middle to the nearest nucleus. Counts are for one boundary.", "excess_volume_A3_per_A2": 0.32, "repeat_in_coincidence_cells": 1, "repeat's_area_A2": 44.0, "the_boundary's_plane_is": "a mirror", "disturbed_atoms_per_nm2": 27.3, "net_bonds_missing_per_nm2": 9.1, "bonds_cut_in_separation_per_nm2": 50.0, "shortest_distances_A": {"bicrystal": {"Os–Os": 2.49}, "bulk": {"Os–Os": 2.68}}, "roomiest_hole's_radius_A": {"bicrystal": 2.08, "bulk": 1.91}}, "r²SCAN_sites": {"about": "The 6 most disturbed of the boundary's unlike sites, and then the bulk's.", "columns": ["element", "height_over_the_boundary_A", "in_each_repeat", "bonds", "shortest_bond_A", "mean_bond_A", "voronoi_volume_A3", "bader_charge_e"], "rows": [["Os", 0.0, 2, 10, 2.57, 2.66, 14.6, -0.06], ["Os", 0.0, 2, 14, 2.62, 2.94, 16.8, -0.02], ["Os", 1.25, 4, 11, 2.49, 2.68, 14.1, -0.02], ["Os", 1.7, 4, 11, 2.66, 2.75, 15.4, 0.01], ["Os", 2.46, 4, 12, 2.57, 2.73, 14.1, 0.0], ["Os", 2.99, 4, 12, 2.6, 2.73, 14.4, 0.02], ["Os", "bulk", null, 12, 2.68, 2.71, 14.0, 0.0]]}, "r²SCAN_other_forms": [{"repeat_in_coincidence_cells": 1, "boundary_energy_J_m2": 2.574, "excess_volume_A3_per_A2": 0.36}, {"repeat_in_coincidence_cells": 1, "boundary_energy_J_m2": 2.596, "excess_volume_A3_per_A2": 0.34}], "r²SCAN_structure": {"about": "The relaxed bicrystal, in Cartesian Å. One boundary lies at z = 13.06, and the other at about 0.", "cell": [[4.742, 0.0, 0.0], [0.0, 9.28, 0.0], [0.0, 0.0, 26.112]], "atoms": ["Os 0.88 8.20 0.00", "Os 3.73 4.91 0.00", "Os 1.49 3.56 0.00", "Os 3.38 0.27 0.00", "Os 1.57 5.92 1.25", "Os 0.81 1.28 1.25", "Os 3.22 2.48 1.70", "Os 3.89 7.12 1.70", "Os 0.77 3.72 2.46", "Os 1.60 8.36 2.46", "Os 3.20 4.91 2.99", "Os 3.91 0.27 2.99", "Os 0.74 6.17 3.68", "Os 1.63 1.53 3.68", "Os 3.17 7.35 4.28", "Os 3.94 2.71 4.28", "Os 1.60 3.96 4.94", "Os 0.77 8.60 4.94", "Os 3.94 5.12 5.58", "Os 3.17 0.48 5.58", "Os 1.58 6.38 6.20", "Os 0.79 1.74 6.20", "Os 3.95 7.54 6.85", "Os 3.16 2.90 6.85", "Os 0.80 4.16 7.48", "Os 1.57 8.80 7.48", "Os 3.14 5.32 8.12", "Os 3.97 0.68 8.12", "Os 1.57 1.93 8.78", "Os 0.80 6.57 8.78", "Os 4.00 3.11 9.37", "Os 3.11 7.75 9.37", "Os 1.54 4.37 10.06", "Os 0.83 9.01 10.06", "Os 3.97 5.56 10.60", "Os 3.14 0.92 10.60", "Os 0.85 2.16 11.36", "Os 1.52 6.80 11.36", "Os 3.18 3.36 11.81", "Os 3.94 8.00 11.81", "Os 3.86 1.08 13.06", "Os 1.01 4.37 13.06", "Os 3.26 5.72 13.06", "Os 1.36 9.01 13.06", "Os 3.18 3.36 14.30", "Os 3.94 8.00 14.30", "Os 1.52 6.80 14.75", "Os 0.85 2.16 14.75", "Os 3.97 5.56 15.52", "Os 3.14 0.92 15.52", "Os 1.54 4.37 16.05", "Os 0.83 9.01 16.05", "Os 4.00 3.11 16.74", "Os 3.11 7.75 16.74", "Os 1.57 1.93 17.34", "Os 0.80 6.57 17.34", "Os 3.14 5.32 17.99", "Os 3.97 0.68 17.99", "Os 0.80 4.16 18.63", "Os 1.57 8.80 18.63", "Os 3.16 2.90 19.26", "Os 3.95 7.54 19.26", "Os 0.79 1.74 19.91", "Os 1.58 6.38 19.91", "Os 3.94 5.12 20.54", "Os 3.17 0.48 20.54", "Os 1.60 3.96 21.18", "Os 0.77 8.60 21.18", "Os 3.17 7.35 21.83", "Os 3.94 2.71 21.83", "Os 0.74 6.17 22.43", "Os 1.63 1.53 22.43", "Os 3.20 4.91 23.12", "Os 3.91 0.27 23.12", "Os 0.77 3.72 23.65", "Os 1.60 8.36 23.65", "Os 3.89 7.12 24.41", "Os 3.22 2.48 24.41", "Os 1.57 5.92 24.87", "Os 0.81 1.28 24.87"]}, "run_times": ["search for the boundary's low forms, on the learned potential NEP89 (in LAMMPS) and the learned potential PET-MAD, 2 runs: 322 to 344 s each on 16 vCPUs (Intel Xeon).", "r²SCAN relaxation of the bulk, in our DFT code (2 atoms): 34 s on 16 vCPUs (AMD EPYC).", "r²SCAN relaxation of one form of the boundary, with single points of it and of the perfect crystal, in our DFT code, 3 runs (76 to 80 atoms): 784 to 981 s each on 16 vCPUs (Intel Xeon).", "r²SCAN single points of the bicrystal and the perfect crystal, in our DFT code (80 atoms): 1,040 s on 16 vCPUs (AMD EPYC).", "search for the weakest cut, on the learned potential PET-MAD (80 atoms): 67 s on 16 vCPUs (AMD EPYC).", "r²SCAN relaxation and single point of the cleaved cell, in our DFT code (80 atoms): 3,028 s on 16 vCPUs (Intel Xeon).", "PBEsol relaxation of the bulk, in our DFT code (2 atoms): 21 s on 16 vCPUs (AMD EPYC).", "PBEsol single points of the bicrystal and the perfect crystal, in our DFT code (80 atoms): 41 s on one H100.", "PBEsol single point of the cleaved cell, in our DFT code (80 atoms): 26 s on one H100.", "RPBE relaxation of the bulk, in our DFT code (2 atoms): 18 s on 16 vCPUs (AMD EPYC).", "RPBE single points of the bicrystal and the perfect crystal, in our DFT code (80 atoms): 33 s on one H100.", "RPBE single point of the cleaved cell, in our DFT code (80 atoms): 26 s on one H100.", "r²SCAN single points of the bicrystal and the perfect crystal, in our DFT code, 2 runs (76 atoms): 73 to 84 s each on one H100.", "search for the perfect crystal's weakest flat cut, on the learned potential PET-MAD (44 atoms): 30 s on 8 vCPUs (AMD EPYC).", "r²SCAN relaxation and single point of the cleaved cell, in our DFT code (44 atoms): 28 s on one H100."]}